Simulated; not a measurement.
{"formula": "Cu3NbSe4", "space_group": "P-43m", "property": "the band gap in LAK, TASK, mTASK or HLE17, semilocal stand-ins for a hybrid", "method": {"name": "a meta-GGA made for gaps, starting from the crystal as relaxed in r²SCAN", "program": "VASP 6.6.1", "settings": {"functional": "HLE17"}, "run_in": "HLE17", "in_general": "Each meta-GGA is self-consistent on the ground state's structure and magnetic order, without spin–orbit coupling. Against measured gaps, our mean signed errors for s–p semiconductors and for insulators over 4.5 eV were: TASK +0.1 and −0.5 eV, mTASK +0.4 and +0.5, LAK −0.2 and −2.4, HLE17 −0.3 and −1.7, and r²SCAN −0.6 and −2.5. All were low for oxides with empty d shells, and TASK averaged −0.7 in oxides and fluorides. VASP gives the levels, and our own scripts find the band edges. Any check in GPAW calls Libxc through a wrapper of our own for LAK and HLE17, and makes some of its PAW files afresh.", "caveats": ["HLE17's authors scaled its exchange and correlation empirically, partly to match semiconductors' measured band gaps, and this crystal may have been among those used."]}, "structure": {"cell": {"a": 5.663}, "sites": [["Cu", "3c", 0, 0.5, 0.5], ["Nb", "1b", 0.5, 0.5, 0.5], ["Se", "4e", 0.2505, 0.2505, 0.2505]], "relaxed_in": "r²SCAN", "starting_structure": "a calculated one from the Materials Project"}, "values": {"band_gap_in_HLE17_in_eV": 1.55, "excess_of_the_least_direct_gap_over_the_band_gap_in_HLE17_in_eV": 0.39}, "notes_on_the_results": {"notes": ["Band gap in HLE17, by VASP, on the structure that r²SCAN gave: 1.55 eV, indirect, from R to X. The least direct gap is 1.95 eV, at a point near k = (0.5, 0.5, 0.29). Here k is in the reciprocal axes of the conventional cell.", "Band gap in r²SCAN itself, by our DFT code in the ground state: 1.54 eV, indirect, from R to X."]}, "run_times": {"this_calculation": ["VASP, HLE17 ground state and band-edge search (8 atoms, 54 k-points): 3.2 min on 16 vCPUs (AMD EPYC)."]}}